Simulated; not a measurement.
{"formula": "CrRhO4", "space_group": "P2_1/c", "property": "magnetic ground state among collinear orders", "method": {"name": "r²SCAN+U (U = 1 eV on Cr)", "program": "dft", "known_error": "On oxides and halides with a U in our tests, it told rightly whether a magnet has a net moment or is an antiferromagnet in 158 of 184, missed measured ordered moments by 0.3 μB on average, and gave an order to 10 of 11 that really have none. Its competing phases and elements may have used any of our builds. Put on one zero, their energies agreed within 0.13 meV per atom in nine of ten, but about one magnetic run in fifty ended in another state."}, "notes": ["The moments are spins alone, and a site's is that within a sphere whose radius is about 0.4 of its atom's shortest bond. That holds only a third to three quarters of a 4d or 5d ion's spin.", "A label such as O1 counts that element's sites, in the structure's order.", "The polarisation is averaged over about 0.1 eV.", "Moments that are too large can reverse the polarisation's sign, as they do in iron."], "caution": "Some of these results are doubtful; see the notes after them.", "values": {"magnetic_order": "ferrimagnetic", "kind_of_order_is_decided_in_this_method": true, "net_moment_μB_per_formula_unit": 1.0, "magnetisation_T": 0.2, "site_moments_μB": {"Cr": 1.94, "Rh": -0.49, "O1": -0.18, "O2": -0.18}, "spin_polarisation_at_fermi_level_percent": 79, "list_of_orders": [{"order": "parallel spins on Cr with Rh opposed", "energy_meV_per_magnetic_atom": 0}, {"order": "spins opposed in half of the Cr–Cr pairs at 3.49 Å, none at 4.48 Å and half at 5.37 Å (0.4 μB on Rh)", "energy_meV_per_magnetic_atom": 84}, {"order": "spins opposed in none of the Cr–Cr pairs at 3.49 Å, none at 4.48 Å and half at 5.37 Å (0.2 μB on Rh)", "energy_meV_per_magnetic_atom": 98}, {"order": "spins opposed in none of the Cr–Cr pairs at 3.49 Å, none at 4.48 Å and half at 5.37 Å (no moment on Rh)", "energy_meV_per_magnetic_atom": 99}, {"order": "spins opposed in all of the Cr–Cr pairs at 3.49 Å, none at 4.48 Å and none at 5.37 Å (0.2 μB on Rh)", "energy_meV_per_magnetic_atom": 194}]}, "structure": {"cell": {"a": 5.373, "b": 4.475, "c": 5.369, "beta": 111.99}, "sites": [["Cr", "2a", 0, 0, 0], ["Rh", "2d", 0.5, 0, 0.5], ["O", "4e", 0.145, 0.1978, 0.343], ["O", "4e", 0.3421, 0.6889, 0.6442]], "relaxed_in": "r²SCAN+U (U = 1 eV on Cr)", "starting_structure": "a calculated one from the Alexandria database"}, "ground_state": {"method": "r²SCAN+U", "program": "dft", "energy_above_hull_meV_per_atom": 0}, "notes_on_the_results": {"notes": ["By their coarse meshes of k-points, the list's energies can be several meV off.", "This is the lowest state found from 20 collinear starts. The list's distances and energies, per Cr, are from rougher runs with fewer k-points, on the structure relaxed from parallel spins. With the two compared states relaxed and with the full k-points, the best other state of short period whose large spins aren't parallel (spins opposed in none of the pairs at 3.49 Å, none at 4.48 Å and half at 5.37 Å) lies 95 meV per Cr higher. An order that turns over less often, as with two layers up and two down, or unevenly, as with one spin in four, lies closer to parallel spins, at +79 meV per Cr with the full k-points, but isn't counted as the best other state. The list leaves out further states, from +106 up.", "The electrons with a U may settle in several states, and this is the lowest that a search found in this cell.", "The minority spin has a gap of 1.61 eV, with the Fermi level within 0.05 eV of its lower edge.", "The crystal comes out as a metal with its U, which suits insulators: a U favours moments, and an order of charges or orbitals that would open a gap can be missed.", "The ground state leaves out spin–orbit coupling, which is strong on Rh, and can change or remove the moments, and with them the order and any gap."]}}